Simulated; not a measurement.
{"material": "amorphous In₀.₆Si₀.₄O₁.₄₆N₀.₁₆ on 4H-SiC", "family": "amorphous insulators on GaN and silicon carbide", "design": {"channel": "4H-SiC", "host": "In", "guest": "Si", "share": 0.4, "nitrogen": 0.1}, "what": "one cell of amorphous In₀.₆Si₀.₄O₁.₄₆N₀.₁₆", "formula": "In27N7O66Si18", "method": "Quenched from the melt with the learned potential PET-MAD, which also gave the vibrations, and relaxed with its cell in r²SCAN (our DFT code). The gap with vibrations is from one snapshot, so its difference from the gap at rest is noisy. A gap is at Γ. It passes over one filled level for every 20 anions, and up to as many empty ones that are spread over fewer than ten atoms. The optical permittivity is from r²SCAN in VASP.", "check_against_measurements": {"summary": "Barriers for holes were compared with 18 photoemission values from three groups, mostly of simple oxides on GaN. A change of insulator within one group's values was 0.63 eV off, against 1.03 eV for predicting no change, but among the metal oxides alone it was hardly better than predicting no change. Barriers for electrons failed the same check (1.6 eV off, no better than no change), and oxynitrides, the interface's own dipole and the other properties are unchecked.", "properties": {"barrier for holes": {"bar": "missed, with an error in a change of 0.63 eV, where 0.5 was allowed and predicting no change gives 1.03", "least_change_taken_as_resolved": "0.65 eV"}}, "failed": {"barrier for electrons": "an error in a change of 1.63 eV, against a bar of 0.50 and 1.60 for predicting no change"}}, "caveats": ["By our own rule, a cell is partly crystallised if its cations' strongest Bragg peak is over half a perfect crystal's. Glassy ones have 0.15 to 0.4 of it, and some lie between.", "The hybrid's gaps of these glasses can miss those of real films by about 2 eV either way. Silica's is 9.9 eV against a measured 8.9 (Afanas'ev and Stesmans, 2000), and MgO's barriers on GaN are 2.3 eV for holes and 0.1 for electrons, against a measured 1.2 and 2.8 (Supardan and colleagues, 2019)."], "caution": "Some of these results are doubtful; see the notes after them.", "quench_ps": 14.7, "partly_crystallised": false, "density_g_cm3": 5.044, "optical_permittivity_zz": 3.466, "gap_ev": {"r2scan": 2.198, "hse06": 3.178, "dielectric_dependent_pbe0": 4.252, "dielectric_dependent_pbe0_with_vibrations": 3.996}, "cations": {"In": {"anions_around": 5.296, "median_bond_angstrom": 2.155}, "Si": {"anions_around": 4.0, "median_bond_angstrom": 1.641}}, "largest_force_left_ev_angstrom": 0.027, "structure_from_learned_potential": {"lattice_angstrom": [[11.645, 0.0, 0.0], [0.0, 11.645, 0.0], [0.0, 0.0, 11.645]], "sites_fractional": [["O", 0.7506, 0.0612, 0.559], ["In", 0.0535, 0.078, 0.1694], ["Si", 0.7199, 0.7885, 0.8226], ["In", 0.512, 0.3455, 0.7581], ["Si", 0.0691, 0.5782, 0.6797], ["O", 0.8794, 0.9797, 0.2295], ["O", 0.6516, 0.4728, 0.727], ["O", 0.0632, 0.8565, 0.9306], ["O", 0.0213, 0.9677, 0.7229], ["Si", 0.7618, 0.7451, 0.5699], ["O", 0.1555, 0.2774, 0.9517], ["In", 0.5195, 0.3495, 0.4048], ["O", 0.81, 0.52, 0.0037], ["N", 0.4024, 0.1399, 0.2279], ["Si", 0.8404, 0.2833, 0.2775], ["In", 0.2928, 0.3431, 0.5297], ["O", 0.2335, 0.0392, 0.7851], ["In", 0.1208, 0.1013, 0.6612], ["N", 0.809, 0.3328, 0.1378], ["Si", 0.7873, 0.9547, 0.1265], ["O", 0.5001, 0.1507, 0.432], ["O", 0.3017, 0.5202, 0.4694], ["O", 0.4061, 0.0132, 0.925], ["O", 0.5863, 0.5147, 0.4104], ["O", 0.6298, 0.8792, 0.8769], ["O", 0.1245, 0.3944, 0.4541], ["Si", 0.7352, 0.2123, 0.7533], ["O", 0.8729, 0.6341, 0.2782], ["Si", 0.3232, 0.6626, 0.0414], ["N", 0.8557, 0.6464, 0.5233], ["O", 0.1156, 0.5931, 0.3273], ["O", 0.948, 0.9264, 0.4844], ["Si", 0.3651, 0.0772, 0.8022], ["O", 0.6359, 0.6729, 0.8102], ["O", 0.872, 0.9401, 0.0169], ["O", 0.9815, 0.1435, 0.0136], ["O", 0.967, 0.2252, 0.2627], ["O", 0.4239, 0.8858, 0.1873], ["In", 0.7991, 0.1907, 0.9948], ["Si", 0.0803, 0.9445, 0.4406], ["O", 0.4632, 0.5923, 0.6615], ["O", 0.3858, 0.2134, 0.8059], ["Si", 0.3736, 0.1083, 0.3762], ["In", 0.6515, 0.4324, 0.1332], ["In", 0.9804, 0.7063, 0.4122], ["O", 0.6425, 0.6667, 0.584], ["In", 0.2773, 0.8394, 0.2874], ["In", 0.4571, 0.6271, 0.4675], ["Si", 0.6038, 0.865, 0.4108], ["O", 0.5897, 0.3125, 0.2483], ["O", 0.1926, 0.2299, 0.2127], ["O", 0.2352, 0.649, 0.9379], ["O", 0.4347, 0.7433, 0.0072], ["In", 0.5969, 0.1326, 0.2447], ["O", 0.185, 0.5072, 0.7197], ["O", 0.1715, 0.9549, 0.5476], ["In", 0.3468, 0.0186, 0.0961], ["In", 0.5727, 0.0687, 0.5824], ["O", 0.1068, 0.8265, 0.366], ["O", 0.1908, 0.9632, 0.1524], ["O", 0.0887, 0.0482, 0.3496], ["O", 0.3315, 0.7497, 0.4434], ["In", 0.1044, 0.2294, 0.3768], ["In", 0.2423, 0.3411, 0.8177], ["O", 0.2757, 0.1821, 0.445], ["In", 0.8176, 0.02, 0.397], ["In", 0.8122, 0.4384, 0.8169], ["N", 0.7742, 0.8205, 0.6925], ["O", 0.0949, 0.5995, 0.5395], ["O", 0.7917, 0.0972, 0.8051], ["O", 0.02, 0.2052, 0.7833], ["Si", 0.1655, 0.529, 0.439], ["O", 0.7134, 0.8358, 0.1393], ["Si", 0.5977, 0.5985, 0.698], ["O", 0.9622, 0.7368, 0.084], ["In", 0.8575, 0.9783, 0.6784], ["In", 0.0863, 0.6239, 0.1522], ["N", 0.3841, 0.4453, 0.8583], ["O", 0.7059, 0.0693, 0.1004], ["O", 0.6978, 0.2847, 0.8711], ["O", 0.0538, 0.6994, 0.7364], ["O", 0.5525, 0.4074, 0.9962], ["In", 0.9914, 0.3191, 0.6363], ["O", 0.1895, 0.2793, 0.6593], ["In", 0.7668, 0.545, 0.401], ["In", 0.3447, 0.8802, 0.5682], ["O", 0.5516, 0.7534, 0.3473], ["In", 0.8001, 0.6691, 0.1192], ["N", 0.9235, 0.3432, 0.9324], ["In", 0.1444, 0.8493, 0.7782], ["O", 0.5296, 0.9008, 0.524], ["O", 0.7588, 0.1759, 0.3214], ["O", 0.7324, 0.8326, 0.4604], ["O", 0.2478, 0.705, 0.1546], ["In", 0.5464, 0.7632, 0.1612], ["O", 0.8299, 0.7579, 0.9092], ["O", 0.9638, 0.4846, 0.7007], ["Si", 0.326, 0.2726, 0.2054], ["O", 0.3593, 0.3551, 0.3132], ["O", 0.6383, 0.6084, 0.1591], ["O", 0.8168, 0.3025, 0.6843], ["O", 0.8335, 0.3847, 0.3711], ["Si", 0.9011, 0.4205, 0.0544], ["O", 0.0161, 0.1823, 0.531], ["O", 0.0114, 0.4739, 0.115], ["In", 0.4585, 0.8481, 0.853], ["O", 0.4381, 0.0151, 0.697], ["O", 0.3596, 0.3202, 0.0773], ["In", 0.3188, 0.6096, 0.7797], ["O", 0.6102, 0.2041, 0.6909], ["O", 0.348, 0.9753, 0.3976], ["O", 0.4609, 0.3523, 0.5763], ["Si", 0.417, 0.4271, 0.0036], ["O", 0.6381, 0.974, 0.33], ["Si", 0.028, 0.24, 0.9179], ["Si", 0.9408, 0.8251, 0.974], ["O", 0.38, 0.5399, 0.0796], ["N", 0.3225, 0.7941, 0.7389]]}, "structure_after_r2scan": {"lattice_angstrom": [[11.67, 0.019, -0.027], [0.019, 11.906, 0.372], [-0.027, 0.372, 11.29]], "sites_fractional": [["O", 0.7468, 0.0573, 0.5534], ["In", 0.0487, 0.0719, 0.1773], ["Si", 0.7191, 0.7843, 0.8227], ["In", 0.5169, 0.345, 0.7586], ["Si", 0.0699, 0.5776, 0.6689], ["O", 0.8814, 0.9802, 0.2263], ["O", 0.6492, 0.477, 0.7269], ["O", 0.0669, 0.8242, 0.9243], ["O", 0.019, 0.9758, 0.7403], ["Si", 0.7706, 0.7451, 0.5674], ["O", 0.1541, 0.2784, 0.9543], ["In", 0.5258, 0.3466, 0.4097], ["O", 0.8083, 0.525, 0.9959], ["N", 0.3996, 0.141, 0.2315], ["Si", 0.8371, 0.2845, 0.2891], ["In", 0.292, 0.3397, 0.5166], ["O", 0.2397, 0.0468, 0.7899], ["In", 0.117, 0.1096, 0.676], ["N", 0.8088, 0.3457, 0.1461], ["Si", 0.7913, 0.9577, 0.1176], ["O", 0.4975, 0.1468, 0.4391], ["O", 0.299, 0.5179, 0.4496], ["O", 0.4112, 0.0158, 0.9343], ["O", 0.5848, 0.5124, 0.4093], ["O", 0.6287, 0.8736, 0.8705], ["O", 0.1221, 0.3922, 0.4381], ["Si", 0.7371, 0.2133, 0.7451], ["O", 0.8536, 0.6169, 0.2765], ["Si", 0.3378, 0.6564, 0.0517], ["N", 0.8613, 0.6481, 0.5201], ["O", 0.1099, 0.594, 0.3043], ["O", 0.9438, 0.932, 0.4968], ["Si", 0.3701, 0.0838, 0.8077], ["O", 0.6387, 0.6697, 0.8143], ["O", 0.8825, 0.9409, 0.01], ["O", 0.9758, 0.1507, 0.0237], ["O", 0.9603, 0.2226, 0.2733], ["O", 0.4208, 0.8866, 0.1869], ["In", 0.7966, 0.2113, 0.0112], ["Si", 0.0759, 0.9349, 0.4518], ["O", 0.4643, 0.6031, 0.6592], ["O", 0.3896, 0.2174, 0.8073], ["Si", 0.3717, 0.1044, 0.3857], ["In", 0.6517, 0.4464, 0.1363], ["In", 0.977, 0.6935, 0.3866], ["O", 0.651, 0.669, 0.5824], ["In", 0.2704, 0.8364, 0.2861], ["In", 0.4531, 0.6213, 0.4609], ["Si", 0.6016, 0.8655, 0.4139], ["O", 0.5857, 0.3152, 0.2473], ["O", 0.1909, 0.2294, 0.2148], ["O", 0.2341, 0.6329, 0.9598], ["O", 0.4378, 0.7427, 0.004], ["In", 0.5915, 0.1376, 0.246], ["O", 0.1855, 0.5138, 0.7248], ["O", 0.1665, 0.933, 0.5641], ["In", 0.3443, 0.0258, 0.1028], ["In", 0.5765, 0.0629, 0.5917], ["O", 0.0976, 0.8254, 0.3713], ["O", 0.1877, 0.9629, 0.1529], ["O", 0.0924, 0.0435, 0.3592], ["O", 0.3289, 0.7453, 0.4439], ["In", 0.1039, 0.2227, 0.3799], ["In", 0.245, 0.3462, 0.8172], ["O", 0.2739, 0.1717, 0.4581], ["In", 0.813, 0.0155, 0.3928], ["In", 0.8121, 0.4375, 0.8075], ["N", 0.7824, 0.816, 0.6919], ["O", 0.0946, 0.5884, 0.5239], ["O", 0.7915, 0.0963, 0.7922], ["O", 0.015, 0.2135, 0.787], ["Si", 0.1627, 0.5251, 0.42], ["O", 0.7178, 0.8417, 0.1368], ["Si", 0.5983, 0.6037, 0.6995], ["O", 0.9634, 0.7407, 0.1], ["In", 0.8581, 0.9776, 0.678], ["In", 0.1047, 0.628, 0.1117], ["N", 0.3869, 0.4478, 0.8559], ["O", 0.7101, 0.0721, 0.094], ["O", 0.6981, 0.2796, 0.8655], ["O", 0.0552, 0.6992, 0.7133], ["O", 0.5589, 0.3996, 0.997], ["In", 0.991, 0.3254, 0.6273], ["O", 0.1868, 0.2888, 0.6582], ["In", 0.7642, 0.5374, 0.4176], ["In", 0.346, 0.8685, 0.5662], ["O", 0.5516, 0.7562, 0.3524], ["In", 0.7967, 0.6699, 0.1099], ["N", 0.9217, 0.3492, 0.9349], ["In", 0.1376, 0.8455, 0.7587], ["O", 0.5317, 0.8964, 0.5327], ["O", 0.7533, 0.1748, 0.3194], ["O", 0.7353, 0.8364, 0.4547], ["O", 0.2671, 0.6987, 0.1654], ["In", 0.5498, 0.7749, 0.1608], ["O", 0.8267, 0.7587, 0.9211], ["O", 0.9665, 0.4843, 0.6951], ["Si", 0.3234, 0.2708, 0.2082], ["O", 0.3581, 0.3444, 0.3201], ["O", 0.6308, 0.6187, 0.1449], ["O", 0.8163, 0.3104, 0.6758], ["O", 0.8249, 0.3744, 0.39], ["Si", 0.9019, 0.4302, 0.0534], ["O", 0.0144, 0.1831, 0.5379], ["O", 0.015, 0.4839, 0.1034], ["In", 0.4553, 0.8579, 0.8502], ["O", 0.4456, 0.0161, 0.711], ["O", 0.3574, 0.3246, 0.0774], ["In", 0.3186, 0.6122, 0.7831], ["O", 0.6125, 0.2109, 0.6784], ["O", 0.3447, 0.9728, 0.4023], ["O", 0.4557, 0.3604, 0.5767], ["Si", 0.4248, 0.4273, 0.0038], ["O", 0.6298, 0.9754, 0.3252], ["Si", 0.0252, 0.2467, 0.9228], ["Si", 0.9435, 0.8233, 0.9774], ["O", 0.4011, 0.5358, 0.0837], ["N", 0.3195, 0.7934, 0.745]]}, "notes_on_the_results": {"known_limit": "Against 12 measured cases on GaN and SiC, ten of this method's conduction edges were within about 0.8 eV, as often high as low. MgO's was about 3 eV too low, and that of an oxide of Al and Ti 1.5 eV too high. So a change in the barrier for electrons between insulators was no better than predicting none. "}, "run_times": ["r²SCAN and HSE06 on the channel's crystal in our DFT code (8 atoms): 8 s on 16 vCPUs (Intel Xeon).", "melt, quench and vibrations of the glass with PET-MAD, 6 runs (118 atoms): 2,722 to 3,165 s each on 4 vCPUs (AMD EPYC).", "r²SCAN relaxation of the glass in our DFT code, 6 runs (118 atoms): 154 to 590 s each on 16 vCPUs (AMD EPYC, Intel Xeon).", "levels of the glass in our DFT code, once with HSE06 and twice with dielectric-dependent PBE0, 6 runs (118 atoms): 252 to 727 s each on 16 vCPUs (AMD EPYC).", "melt and quench of the insulator on the channel with PET-MAD, 10 runs (292 atoms): 660 to 3,371 s each on 16 vCPUs (AMD EPYC, Intel Xeon).", "r²SCAN relaxation of the stack in our DFT code, 10 runs (388 atoms): 188 to 518 s each on 16 vCPUs (AMD EPYC, Intel Xeon)."]}